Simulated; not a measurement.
{"formula": "BaSb", "space_group": "P-62m", "property": "Seebeck coefficient against doping and temperature", "of": {"carriers": "electrons"}, "method": {"name": "Boltzmann equation at a constant relaxation time, on r²SCAN's bands with spin–orbit coupling and without rVV10", "program": "The DFT code and BoltzTraP2 26.3.1", "known_error": "In our tests on 18 doped crystals with gaps under 1 eV in r²SCAN, it missed 76 measured coefficients by 24 μV/K in the median, and nine in ten by under 100. Our checks add no k-points between the lines that a note describes, so a value can occasionally be off by several times what they show, above all where many bands cross near an edge, as in a supercell."}, "notes": ["The undoped values hang on the gap, and the coefficient above all on the assumption that electrons and holes have the same relaxation time. At 300 K they hold only for a perfect crystal, since a real one's defects can outnumber so few carriers.", "Each mass is that of one parabolic band with as many electrons and the same conductivity or Seebeck coefficient. Those are of the electrons alone, and count the undoped crystal's own among them.", "While one sign of carrier conducts, the coefficient depends on how the relaxation time changes with energy, and not on its length. The second set of values has scattering in proportion to the density of states, which in doped crystals missed measurements by more, nearly always falling short, and sometimes had the wrong sign.", "Doping only moves the Fermi level in the static crystal's bands, which is crude at 10²¹ per cm³. Phonon drag and polarons are left out, and whether the crystal can be so doped or so heated isn't calculated.", "The remaining notes are on the crystal's structure and ground state.", "With spin–orbit coupling a gap in r²SCAN+rVV10 is usually too narrow, so it needn't be nearer the real one than the gap without."], "caution": "Some of these results are doubtful; see the notes after them.", "values": {"net_doping_per_cm3": [1e+18, 1e+19, 1e+20, 1e+21], "seebeck_coefficient_microvolt_per_K": {"300 K": [-430, -242, -102, -47], "600 K": [-292, -338, -186, -74], "900 K": [-242, -278, -240, -95]}, "seebeck_coefficient_with_scattering_by_density_of_states_microvolt_per_K": {"300 K": [-363, -175, -41, -19], "600 K": [-226, -250, -102, -46], "900 K": [-169, -195, -152, -64]}, "seebeck_coefficient_by_axis_microvolt_per_K": {"a": {"300 K": [-401, -215, -61, -10], "600 K": [149, -185, -114, -19], "900 K": [180, 116, -124, -61]}, "c": {"300 K": [-432, -244, -105, -48], "600 K": [-361, -348, -189, -75], "900 K": [-302, -318, -244, -95]}}, "conductivity_over_relaxation_time_1e18_per_ohm_m_s": {"300 K": [0.13, 1.2, 11, 79], "600 K": [0.4, 1.2, 10, 77], "900 K": [1.8, 2.2, 9.4, 74]}, "conductivity_over_relaxation_time_by_axis_1e18_per_ohm_m_s": {"a": {"300 K": [0.016, 0.15, 0.97, 2.0], "600 K": [0.081, 0.11, 0.69, 1.8], "900 K": [0.34, 0.3, 0.53, 1.7]}, "c": {"300 K": [0.34, 3.4, 31, 230], "600 K": [1.0, 3.3, 29, 230], "900 K": [4.7, 6.0, 27, 220]}}, "undoped_seebeck_coefficient_microvolt_per_K": {"300 K": -334, "600 K": -248, "900 K": -236}, "undoped_seebeck_coefficient_with_scattering_by_density_of_states_microvolt_per_K": {"300 K": -324, "600 K": -191, "900 K": -165}, "undoped_seebeck_coefficient_by_axis_microvolt_per_K": {"a": {"300 K": 249, "600 K": 207, "900 K": 186}, "c": {"300 K": -470, "600 K": -336, "900 K": -299}}, "undoped_conductivity_over_relaxation_time_1e18_per_ohm_m_s": {"300 K": 0.0076, "600 K": 0.36, "900 K": 1.8}, "undoped_conductivity_over_relaxation_time_by_axis_1e18_per_ohm_m_s": {"a": {"300 K": 0.0021, "600 K": 0.087, "900 K": 0.34}, "c": {"300 K": 0.018, "600 K": 0.9, "900 K": 4.6}}, "undoped_carriers_of_each_sign_per_cm3": {"300 K": 4.5e+16, "600 K": 2.5e+18, "900 K": 1.4e+19}, "fermi_level_above_the_conduction_band_bottom_eV": {"300 K": [-0.06, 0.01, 0.11, 0.34], "600 K": [-0.13, -0.06, 0.08, 0.33], "900 K": [-0.14, -0.11, 0.03, 0.31]}, "conductivity_mass_in_electron_masses": {"300 K": [0.23, 0.23, 0.26, 0.36], "600 K": [0.26, 0.26, 0.28, 0.37], "900 K": [0.29, 0.29, 0.31, 0.38]}, "seebeck_mass_in_electron_masses": {"300 K": [0.61, 0.63, 0.8, 1.6], "600 K": [0.8, 0.81, 0.91, 1.3], "900 K": [0.95, 0.96, 1.0, 1.1]}, "highest_power_factor_over_relaxation_time_1e10_W_per_m_K2_s": {"300 K": 18, "600 K": 46, "900 K": 77}, "doping_at_that_power_factor_per_cm3": {"300 K": 9e+20, "600 K": 6e+20, "900 K": 5e+20}, "seebeck_coefficient_at_that_power_factor_microvolt_per_K": {"300 K": -49, "600 K": -94, "900 K": -137}, "with_a_coefficient_of_at_least_100_microvolt_per_K": {"highest_power_factor_over_relaxation_time_1e10_W_per_m_K2_s": {"300 K": 12, "600 K": 46}, "doping_at_that_power_factor_per_cm3": {"300 K": 1e+20, "600 K": 5e+20}, "seebeck_coefficient_at_that_power_factor_microvolt_per_K": {"300 K": -101, "600 K": -100}}, "gap_of_these_bands_eV": 0.29}, "structure": {"cell": {"a": 9.282, "c": 6.895}, "sites": [["Ba", "3f", 0.3137, 0, 0], ["Ba", "3g", 0.6482, 0, 0.5], ["Sb", "2e", 0, 0, 0.2925], ["Sb", "4h", "1/3", "2/3", 0.2125]], "relaxed_in": "r²SCAN+rVV10", "starting_structure": "a calculated one from the Open Quantum Materials Database"}, "ground_state": {"method": "r²SCAN+rVV10", "program": "dft", "energy_above_hull_meV_per_atom": 2, "magnetic_order": "none"}, "notes_on_the_results": {"notes": ["The undoped crystal's own electrons and holes change the coefficient by 10 μV/K or more up to 10¹⁹ per cm³ at 600 K and up to 10¹⁹ at 900 K, and the second set's often at heavier doping and lower temperature too. Those values hang on the gap, and on giving electrons and holes the same relaxation time. r²SCAN usually makes a gap too narrow. HSE06 gives these bands a gap of 0.50 eV.", "The bands have a gap of 0.29 eV, against a gap of 0.45 eV without spin–orbit coupling.", "Within 0.3 eV of their bottom, the conduction bands have minima at A (one valley) and at H (2 valleys, in one spin–orbit branch, 0.23 eV higher). Valleys with a barrier of under 15 meV between them count as one. Where the coupling parts the spins, a valley that is named for a point may lie beside it. Where two bands cross, the interpolation can make the crossing look like a valley.", "The sums count the calculated bands' states within 1.2 eV of the band edges, with BoltzTraP2's limit on the Fermi function's argument (fd._FD_XMAX) set to 60. For the second set, our script finds the mean squared velocity at each energy in bins of 0.005 meV, on up to eight randomly shifted k-meshes.", "BoltzTraP2 interpolated the bands from 291 k-points that symmetry leaves distinct, and misses further points near the edges by about 1 meV. The crystal's lattice planes lie up to 8.0 Å apart, so each k-point near a band edge was put on a line of 16 across the zone, at right angles to those planes. As a check, the sums were repeated with lines of half as many, and on a coarser mesh of the interpolated bands, each time with other random shifts. That changes the given tables of Seebeck coefficients and conductivities by 3% or less, with a coefficient's size taken as at least 86 μV/K and at most 500.", "The values without an axis are for grains of all orientations side by side. It can conduct under 5% as well in the plane of a and b as it does at best, so the coefficient there is of little use, and a few carriers of the other sign can set it.", "The highest power factor is sought among the dopings of 10¹⁷ to 10²¹ per cm³ that give the coefficient the carriers' own sign, and leave the Fermi level within 0.5 eV of the gap. At 300 and 600 K its coefficient is under 100 μV/K in size, so the carriers' own conduction of heat would leave a poor thermoelectric.", "The remaining notes are on the crystal's structure and ground state.", "In r²SCAN+rVV10, a gap as narrow as this crystal's is often half the real one, or less."]}, "run_times": {"this_property": ["r²SCAN single point, 2 runs (12 atoms): 19 s (36 k-points) and 37 s (96 k-points) on 4 vCPUs (AMD EPYC).", "r²SCAN single point with band energies (12 atoms, 80 k-points, bands at 35 k-points): 18 s on 16 vCPUs (AMD EPYC).", "r²SCAN single point with band energies (12 atoms, 80 k-points, bands at 6 k-points): 32 s on 4 vCPUs (AMD EPYC).", "r²SCAN+SOC single point with band energies, 4 runs (12 atoms, 80 k-points): from 32 s (bands at 16 k-points) to 93 s (bands at 66 k-points) on 16 vCPUs (AMD EPYC), summing to 4.5 min.", "r²SCAN+SOC single point with band energies (12 atoms, 80 k-points, bands at 153 k-points): 6.2 min on 16 vCPUs (Intel Xeon).", "BoltzTraP2, band interpolation and Boltzmann transport, 3 runs (12 atoms, 18 bands): from 37 s (245 irreducible k-points) to 47 s (291 irreducible k-points) on 4 vCPUs (Intel Xeon), summing to 2.0 min.", "BoltzTraP2, band interpolation and search for valleys (12 atoms, 18 bands, 144 irreducible k-points): 7 s on 4 vCPUs (AMD EPYC).", "Together these used 3.2 vCPU-hours."]}}